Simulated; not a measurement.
{"material": "amorphous Si₇₉Ba₂₁ oxynitride with 61% N", "family": "silicate glasses and oxynitrides", "design": {"base": "Si", "second": "Ba", "second_percent": 21, "third": null, "third_percent": 0, "fourth": null, "fourth_percent": 0, "nitrogen": 61}, "nominal_atomic_percent": {"Ba": 8.85, "N": 35.28, "O": 22.56, "Si": 33.31}, "method": "One cell of this glass, which learned potentials quenched from the melt and DFT then relaxed. One cell's values scatter about the glass's. Springs kept the hot anions from pairing. So fast a quench leaves more disorder than a real glass has, and the composition may really crystallise or unmix. VASP then calculated the cells in r²SCAN+rVV10 at one k-point, without spin. A cell counts as relaxed if no force is over 0.15 eV/Å. A learned potential proposes how the ions follow a strain or a field, and directions in which it slides are pinned. That can leave one cell's modulus a fifth too high. The moduli are Voigt's averages, an upper bound. Neighbours are counted within 1.32 times the cation's usual distance to its three nearest anions, and their means are over the cations. The mean bond length averages each kind of bond's median. The formation energy is from the elements' crystals and molecules, whose runs had their own cutoff and k-meshes, with no correction. The electrons' responses are plain r²SCAN's. The spectrum is of independent electrons on a finer mesh, with the empty bands raised by HSE06's shift. Tauc's line is fitted where α is 30,000 to 200,000 per cm, and no gap is given where it ends well below the cells' lowest transitions. The index is at 633 nm, from ε∞ in a finite field, with that spectrum's dispersion.", "check_against_measurements": {"summary": "Against measurements on dense films and bulk glasses of oxides and oxynitrides, this method's mean error, and its root-mean-square error in a change, were: density 1% low and 5% (45 cases); Young's modulus 18% low and 21% (29 cases); index 1% high and 3% (34 cases); dielectric constant κ 3% low and 37% (76 cases); Tauc gap 13% low and 23% (31 cases, and 1 with no value). Over amorphous materials of all sorts, they were 1% high and 2% for 50 bond lengths, and 1% high and 13% for 53 coordination numbers. No formation energy or thermal conductivity was compared.", "properties": {"density": {"bar": "met", "least_change_taken_as_resolved": "12%"}, "Young's modulus": {"bar": "missed, with an error in a change of 21% (23% among films), against a bar of 11% and 64% for predicting no change", "least_change_taken_as_resolved": "26%"}, "refractive index": {"bar": "missed, with an error in a change of 4.1% among films, against a bar of 3.5% and 19% for predicting no change", "least_change_taken_as_resolved": "7%"}, "dielectric constant κ": {"bar": "missed, with an error in a change of 37% (45% among films), against a bar of 15% and 90% for predicting no change", "least_change_taken_as_resolved": "45%"}, "Tauc gap": {"bar": "missed, with an error in a change of 23%, against a bar of 9% and 39% for predicting no change", "least_change_taken_as_resolved": "26%"}, "mean bond length": {"bar": "missed, with an error in a change of 2.7% among films, against a bar of 2% and 22% for predicting no change", "least_change_taken_as_resolved": "4%"}, "mean coordination number": {"bar": "missed, with an error in a change of 13% (15% among films), against a bar of 10% and 69% for predicting no change", "least_change_taken_as_resolved": "17%"}}}, "atoms_in_the_cell": {"Ba": 9, "N": 36, "O": 23, "Si": 34}, "density_g_per_cm3": 3.546, "youngs_modulus_gpa": 112.958, "mean_coordination": 4.814, "mean_bond_length_angstrom": 2.117, "formation_energy_ev_per_atom": -1.86, "static_dielectric_constant": 9.4, "refractive_index": 1.851, "tauc_gap_ev": 4.46, "bulk_modulus_gpa": 85.213, "shear_modulus_gpa": 44.156, "electronic_dielectric_constant": 3.337, "hse06_gap_between_levels_at_gamma_ev": 4.227, "failures": [], "structure_from_the_learned_potential": {"cubic_cell_side_angstrom": 11.284, "positions_angstrom": {"Ba": [[7.599, 7.961, 5.762], [9.184, 3.542, 4.141], [3.634, 4.065, 10.402], [5.586, 1.755, 2.052], [6.976, 4.794, 7.909], [8.672, 7.983, 1.718], [2.164, 10.105, 2.73], [3.649, 7.315, 5.267], [9.403, 0.545, 7.403]], "N": [[5.468, 9.261, 10.335], [9.945, 10.542, 2.726], [6.433, 9.398, 7.608], [0.864, 1.393, 11.118], [10.949, 7.216, 6.135], [6.2, 7.029, 0.755], [8.127, 5.114, 1.639], [1.673, 6.165, 9.735], [11.113, 2.548, 6.181], [3.768, 8.456, 1.094], [4.629, 6.69, 9.594], [4.482, 2.412, 7.559], [3.806, 10.776, 7.706], [9.14, 0.678, 4.75], [9.502, 0.274, 0.063], [10.472, 6.814, 3.235], [1.023, 10.725, 9.04], [1.309, 5.541, 3.899], [3.595, 4.082, 5.319], [8.246, 1.628, 2.223], [9.617, 3.049, 0.071], [5.429, 4.433, 0.92], [5.201, 9.466, 5.235], [11.194, 5.026, 7.788], [0.764, 0.348, 4.467], [1.29, 8.331, 4.527], [7.41, 5.476, 10.265], [2.704, 1.527, 9.435], [7.206, 2.058, 8.133], [0.283, 9.59, 0.488], [2.819, 10.729, 11.252], [7.581, 8.033, 9.862], [11.202, 2.319, 8.932], [2.051, 3.89, 7.715], [10.039, 5.997, 10.9], [2.629, 8.828, 9.626]], "O": [[5.236, 0.912, 9.629], [4.5, 6.408, 2.767], [1.053, 6.23, 1.104], [5.772, 5.741, 5.748], [8.936, 5.357, 6.136], [0.731, 4.118, 10.841], [5.927, 8.508, 2.921], [2.388, 1.744, 6.149], [9.165, 6.689, 8.3], [10.489, 9.827, 5.677], [7.258, 1.8, 10.973], [7.551, 10.957, 9.447], [1.468, 2.877, 4.011], [2.646, 6.638, 7.644], [5.67, 4.185, 3.551], [10.704, 4.446, 1.941], [6.263, 3.124, 5.757], [3.262, 4.17, 2.612], [1.61, 9.177, 7.01], [5.893, 0.509, 6.278], [4.597, 10.898, 2.94], [3.473, 2.071, 0.773], [7.176, 10.607, 3.428]], "Si": [[6.805, 9.5, 9.24], [4.731, 4.84, 2.35], [6.859, 1.165, 9.531], [1.396, 9.894, 10.583], [0.251, 5.756, 2.466], [5.03, 7.663, 1.81], [1.538, 5.483, 8.128], [8.629, 6.591, 9.872], [11.143, 2.745, 10.69], [2.382, 4.193, 3.986], [10.061, 6.05, 7.042], [8.504, 0.308, 3.226], [5.648, 9.976, 3.683], [9.467, 4.639, 0.792], [10.445, 10.69, 1.053], [5.923, 7.502, 10.408], [8.678, 1.638, 0.585], [0.318, 6.937, 4.474], [2.592, 1.14, 11.181], [0.319, 3.347, 7.547], [3.937, 9.406, 11.03], [2.365, 9.952, 8.198], [3.147, 3.075, 6.683], [4.027, 1.024, 8.531], [0.5, 5.762, 10.923], [0.464, 8.775, 5.915], [6.04, 1.976, 6.921], [3.063, 7.145, 9.259], [5.318, 4.345, 5.121], [1.047, 1.112, 9.374], [5.329, 10.283, 6.699], [10.52, 11.025, 4.412], [1.018, 1.807, 5.199], [6.818, 5.365, 0.59]]}}, "structure_relaxed_by_dft": {"cubic_cell_side_angstrom": 11.277, "positions_angstrom": {"Ba": [[7.594, 7.946, 5.683], [9.163, 3.575, 4.128], [3.637, 4.054, 10.377], [5.602, 1.75, 2.028], [6.899, 4.863, 7.915], [8.636, 7.988, 1.733], [2.159, 10.131, 2.733], [3.638, 7.326, 5.267], [9.404, 0.535, 7.407]], "N": [[5.468, 9.266, 10.334], [9.944, 10.536, 2.724], [6.445, 9.356, 7.6], [0.865, 1.39, 11.113], [10.955, 7.199, 6.136], [6.194, 7.025, 0.761], [8.118, 5.097, 1.655], [1.671, 6.17, 9.73], [11.096, 2.55, 6.166], [3.76, 8.442, 1.085], [4.641, 6.694, 9.565], [4.485, 2.421, 7.553], [3.817, 10.767, 7.704], [9.121, 0.655, 4.758], [9.486, 0.269, 0.062], [10.452, 6.789, 3.237], [1.028, 10.719, 9.02], [1.304, 5.527, 3.9], [3.601, 4.068, 5.305], [8.254, 1.637, 2.231], [9.607, 3.046, 0.065], [5.424, 4.425, 0.899], [5.206, 9.481, 5.234], [11.177, 5.021, 7.788], [0.756, 0.326, 4.489], [1.279, 8.326, 4.516], [7.433, 5.473, 10.274], [2.706, 1.523, 9.431], [7.216, 2.112, 8.154], [0.266, 9.568, 0.47], [2.806, 10.719, 11.254], [7.592, 8.045, 9.885], [11.19, 2.321, 8.925], [2.045, 3.884, 7.704], [10.038, 6.002, 10.914], [2.639, 8.825, 9.617]], "O": [[5.239, 0.925, 9.62], [4.495, 6.388, 2.767], [1.07, 6.216, 1.117], [5.775, 5.755, 5.696], [8.895, 5.371, 6.166], [0.738, 4.116, 10.824], [5.899, 8.498, 2.933], [2.376, 1.737, 6.153], [9.185, 6.723, 8.317], [10.471, 9.806, 5.692], [7.246, 1.79, 10.99], [7.546, 10.965, 9.419], [1.476, 2.853, 4.001], [2.648, 6.622, 7.633], [5.669, 4.16, 3.527], [10.7, 4.428, 1.936], [6.277, 3.14, 5.759], [3.251, 4.154, 2.597], [1.626, 9.156, 7.002], [5.938, 0.514, 6.323], [4.588, 10.906, 2.935], [3.478, 2.072, 0.771], [7.177, 10.587, 3.398]], "Si": [[6.81, 9.496, 9.236], [4.719, 4.821, 2.331], [6.86, 1.185, 9.531], [1.388, 9.892, 10.568], [0.25, 5.736, 2.469], [5.014, 7.649, 1.812], [1.528, 5.472, 8.125], [8.64, 6.6, 9.884], [11.135, 2.744, 10.683], [2.378, 4.18, 3.977], [10.047, 6.056, 7.054], [8.503, 0.31, 3.224], [5.642, 9.979, 3.68], [9.456, 4.636, 0.791], [10.427, 10.669, 1.044], [5.923, 7.512, 10.41], [8.678, 1.641, 0.593], [0.316, 6.926, 4.47], [2.591, 1.136, 11.181], [0.312, 3.343, 7.536], [3.927, 9.399, 11.02], [2.373, 9.948, 8.185], [3.146, 3.069, 6.674], [4.028, 1.027, 8.522], [0.507, 5.76, 10.926], [0.466, 8.76, 5.914], [6.058, 1.999, 6.936], [3.063, 7.141, 9.248], [5.321, 4.339, 5.097], [1.045, 1.116, 9.365], [5.345, 10.277, 6.709], [10.504, 11.0, 4.423], [1.008, 1.797, 5.195], [6.817, 5.359, 0.596]]}}, "run_times": ["melt and quench on the learned potential PET-MAD-S 1.6 (with VASP's single points, to correct its pressure), 6 runs (102 atoms): 3,739 to 6,638 s each on 4 vCPUs (AMD EPYC, Intel Xeon).", "r²SCAN+rVV10 relaxation in VASP, 6 runs (102 atoms): 322 to 3,564 s each on 16 vCPUs (AMD EPYC).", "r²SCAN response to a field in VASP, 4 runs (102 atoms): 1,332 to 1,877 s each on 16 vCPUs (AMD EPYC).", "r²SCAN+rVV10 force constants in VASP, 4 runs (102 atoms): 501 to 734 s each on 16 vCPUs (AMD EPYC).", "r²SCAN+rVV10 elastic constants in VASP, 6 runs (102 atoms): 734 to 1,350 s each on 16 vCPUs (AMD EPYC, Intel Xeon).", "HSE06 levels in VASP, 4 runs (102 atoms): 183 to 223 s each on 16 vCPUs (AMD EPYC).", "r²SCAN optical spectrum in VASP, 4 runs (102 atoms): 653 to 937 s each on 16 vCPUs (AMD EPYC)."]}